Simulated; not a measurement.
{"formula": "Ba4Sr3Ca2", "space_group": "C2/m", "property": "orbital make-up of the electronic states", "method": {"name": "r²SCAN, with Löwdin's projections of the states", "program": "our DFT code", "known_error": "In our tests on 61 crystals, our DFT code and VASP agreed within 0.05 eV on a centre and 1 point on a share nine times in ten, but another choice of orbitals often changes a share by 10 to 60% of itself, and typically moves a centre by 0.1 eV, or by 0.3 for an early metal's d and 0.7 for a metal's p."}, "notes": ["Our DFT code projects the states on free atoms' orbitals, made orthogonal by Löwdin's method, and our own script averages over energy, so counts and shares are approximate.", "A shell's centre is the mean energy of the middle 80% of its filled states, over all its element's atoms, and its marks are the means around their 10% and 90% points. Its count includes its share of the bonds, so a formally empty shell has one too.", "Energies are from the Fermi level, and states are counted down to −17 eV. A shell may have gaps between its marks, so its centre is a mean and needn't be a level. Weight in a distant band can pull a mark far out, and the centre too.", "Densities of states are of both spins, and are converged to about 5%, except beside narrow peaks and in dips. Those at the Fermi level are averaged over about 0.1 eV, so beside a steep edge they take in its tail.", "The rest of the states lies in shells that aren't named, such as most elements' outer s, or in no orbital, as between the atoms. Most metals' empty p shells aren't projected on, so their neighbours' counts and shares take in part of that weight.", "The empty d shells of Ba, Sr and Ca are projected on for the shares, and not for the counts.", "The d shells of Ba, Sr and Ca are wide enough to take in part of the neighbours' states, so their weight at the Fermi level can be too high.", "These states are calculated without spin–orbit coupling, which would split Ba 5p."], "caution": "The crystal's structure or ground state is in some doubt; see the notes after the results.", "values": {"filled_shells": {"Ba 5p": {"electrons_per_atom": 6.0, "centre_eV": -14.53, "lower_mark_eV": -14.7, "upper_mark_eV": -14.4}}, "states_at_the_fermi_level_per_eV_per_atom": 0.61, "mean_states_per_eV_per_atom_in_ranges_from_the_fermi_level": {"−1.5 to 0 eV": 0.98, "−0.3 to 0 eV": 1.09, "0 to 0.3 eV": 0.72, "0 to 1.5 eV": 1.69}, "shares_at_the_fermi_level_percent": {"Ba 5d": 45, "Sr 4d": 25, "Ca 3d": 9, "the rest": 21}, "states_at_the_fermi_level_per_eV_per_atom_of_its_element": {"Ba 5d": 0.62, "Sr 4d": 0.46, "Ca 3d": 0.26}}, "structure": {"cell": {"a": 22.549, "b": 4.39, "c": 10.813, "beta": 103.86}, "sites": [["Ba", "4i", 0.2581, 0, 0.3224], ["Ba", "4i", 0.4102, 0, 0.6637], ["Sr", "2a", 0, 0, 0], ["Sr", "4i", 0.0761, 0, 0.6773], ["Ca", "4i", 0.3326, 0, 0.0038]], "relaxed_in": "r²SCAN", "starting_structure": "a calculated one from the Alexandria database"}, "ground_state": {"method": "r²SCAN", "program": "our DFT code", "energy_above_hull_meV_per_atom": 12, "magnetic_order": "ferrimagnetic", "kind_of_order_is_decided_in_this_method": false}, "notes_on_the_results": {"notes": ["Within 1.5 eV of the Fermi level the density of states, per eV and atom and averaged over about 0.1 eV, is highest (2.45) at +1.35 eV. Within 1.5 eV of the Fermi level it is lowest (0.56) at +0.05 eV.", "The remaining notes are on the crystal's structure and ground state.", "The crystal's relaxation moved far from the starting structure.", "The magnetic order is undecided, since a rougher run with opposed spins, which are slight within the atomic spheres, ended near or below parallel spins and wasn't followed up. DFT often gives a metal weak moments that the real one lacks, so this one's may not be real."]}, "run_times": {"this_property": ["Our DFT code, r²SCAN single point with density of states, 4 runs (9 atoms, 256 k-points, 1,575-point k-mesh for the density of states, spin-polarised): 9.8 to 36 min each on 16 vCPUs, summing to 67 min.", "Our DFT code, r²SCAN single point with density of states (9 atoms, 845 k-points, 1,575-point k-mesh for the density of states, spin-polarised): 12 min on 32 vCPUs (AMD EPYC).", "Together these used 24 vCPU-hours.", "Of these, the runs added for the analysis of the shells (methods run: r²SCAN) used 19 vCPU-hours.", "Of these, the runs added for the analysis of the Fermi level (methods run: r²SCAN) used 5.6 vCPU-hours.", "A calculation may also rest on runs that weren't added for it."]}}